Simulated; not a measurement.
{"formula": "SrAl2O4", "space_group": "P2_1", "property": "effective masses", "method": {"name": "r²SCAN without spin–orbit coupling or phonons, as the bare bands' conductivity masses, averaged over each edge's carriers at 300 K", "program": "The DFT code and BoltzTraP2 26.3.1"}, "notes": ["A carrier's mass is the harmonic mean over directions.", "The distance to the next band is the least at one k-point, among the states within 0.1 eV of the edge.", "A density-of-states mass gives the effective density of states at 300 K, and can lie under the conductivity mass where a band isn't parabolic.", "Coordinates of k are in the reciprocal axes of the conventional cell.", "The remaining notes are on the crystal's structure and ground state.", "The gap in r²SCAN is typically 20 to 30% too narrow, by our tests."], "caution": "Some of these results are doubtful; see the notes after them.", "values": {"electron_mass_mₑ": 0.44, "electron_masses_by_direction_mₑ": {"at 40° from a": 0.43, "along b": 0.44, "at 40° from the normal to the ab plane": 0.46}, "electron_density_of_states_mass_mₑ": 0.44, "effective_density_of_conduction_states_at_300_K_per_cm3": 7.2e+18, "conduction_bottom_at": "Γ", "distance_to_the_next_conduction_band_eV": 1.91, "hole_mass_mₑ": 6.9, "hole_masses_by_direction_mₑ": {"at 5° from the normal to the ab plane": 4.7, "along b": 6.5, "at 5° from a": 15}, "hole_density_of_states_mass_mₑ": 5.7, "effective_density_of_valence_states_at_300_K_per_cm3": 3.4e+20, "valence_top_at": "zone-boundary point k = (0.5, 0, 0)", "distance_to_the_next_valence_band_eV": 0.0}, "structure": {"cell": {"a": 5.163, "b": 8.809, "c": 8.446, "beta": 93.5}, "sites": [["Sr", "2a", 0.1991, 0, 0.0302], ["Sr", "2a", 0.2515, 0.993, 0.4898], ["Al", "2a", 0.2001, 0.3229, 0.3199], ["Al", "2a", 0.2224, 0.3247, 0.7081], ["Al", "2a", 0.2711, 0.6547, 0.2001], ["Al", "2a", 0.2882, 0.6619, 0.8099], ["O", "2a", 0.0626, 0.1983, 0.8284], ["O", "2a", 0.0977, 0.8275, 0.7941], ["O", "2a", 0.1015, 0.5092, 0.7323], ["O", "2a", 0.1182, 0.275, 0.513], ["O", "2a", 0.344, 0.5027, 0.3283], ["O", "2a", 0.3537, 0.6064, 0.0082], ["O", "2a", 0.4085, 0.1769, 0.2686], ["O", "2a", 0.4367, 0.8218, 0.264]], "relaxed_in": "r²SCAN", "starting_structure": "a measured one from the Crystallography Open Database"}, "ground_state": {"method": "r²SCAN", "program": "dft", "energy_above_hull_meV_per_atom": 0, "magnetic_order": "none"}, "notes_on_the_results": {"on_the_method": {"known_error": "We have no test on bands as narrow as its holes', whose masses depend strongly on the functional, and whose real carriers often hop as small polarons, while in our tests the electrons' masses of 12 semiconductors were 8% off HSE06's."}}, "run_times": {"this_property": ["r²SCAN single point with band energies, 5 runs (28 atoms, 24 k-points): from 25 s (bands at 48 k-points) to 2.3 min (bands at 229 k-points) on 16 vCPUs, summing to 8.3 min.", "BoltzTraP2, band interpolation and Boltzmann transport (28 atoms, 8 bands, 366 irreducible k-points): 6 s on 4 vCPUs (AMD EPYC).", "Together these used 2.2 vCPU-hours."]}}